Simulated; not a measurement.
{"formula": "MgMoPt6", "space_group": "P4/mmm", "property": "magnetic moments under pressure", "method": {"name": "r²SCAN, from cells of slightly less and more volume with the shape and atoms relaxed, at 0 K", "program": "dft", "known_error": "In our tests of r²SCAN on three strongly magnetic metals, the net moment's fall with pressure was within 12% of the measured one in two of them, but three times too small in YFe₂, and in 29 crystals whose d ln m/d ln V was 1 or more, another meta-GGA found no magnetic order in half, and typically differed by a factor of two in the rest."}, "notes": ["The values leave out spin–orbit coupling.", "The remaining notes are on the crystal's structure and ground state.", "r²SCAN can give a metal moments that are too large, or that the real one lacks, and can choose the wrong order."], "caution": "The crystal's structure or ground state is in some doubt; see the notes after the results.", "structure": {"cell": {"a": 3.931, "c": 7.873}, "sites": [["Mg", "1a", 0, 0, 0], ["Mo", "1b", 0, 0, 0.5], ["Pt", "1c", 0.5, 0.5, 0], ["Pt", "1d", 0.5, 0.5, 0.5], ["Pt", "4i", 0, 0.5, 0.2567]], "relaxed_in": "r²SCAN", "starting_structure": "a calculated one from the Open Quantum Materials Database"}, "values": {"log_moment_slope_with_log_volume": 2.28, "hydrostatic_bulk_modulus_GPa": 239}, "ground_state": {"method": "r²SCAN", "program": "dft", "energy_above_hull_meV_per_atom": 1, "magnetic_order": "antiferromagnetic", "kind_of_order_is_decided_in_this_method": false}, "notes_on_the_results": {"notes": ["With 2% less and more volume (steps of 0.02 in ln V), and the shape and atoms relaxed, in the same magnetic order, the pressure changes by +5.03 and −4.52 GPa, which is a bulk modulus of 239 GPa. Each 1% of volume changes a by 0.33% and c by 0.34%.", "The integral of the spin density's size, which is 0.11 μB per atom, changes by −4.56% when squeezed and by +4.55% when stretched, so d ln m/d ln V is 2.28.", "The remaining notes are on the crystal's structure and ground state.", "The magnetic order is undecided, since the lowest states are too close to rank with confidence."]}, "run_times": {"this_property": ["r²SCAN relaxation in a fixed cell, 5 runs (16 atoms, 392 k-points, spin-polarised): from 34 s to 67 s (both of those: 3 steps) on 16 vCPUs (AMD EPYC), summing to 4.1 min."]}}